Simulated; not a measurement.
{"formula": "Zr10CrSb5", "space_group": "I422", "property": "magnetic ground state among collinear orders", "method": {"name": "r²SCAN", "program": "dft", "known_error": "On metals of V to Ni other than oxides and halides in our tests, it told rightly whether a magnet has a net moment or is an antiferromagnet in 82 of 96, made strong magnets' net moments 14% too large on average, and gave moments to 13 of 22 that have no magnetic order. Its competing phases and elements may have used any of our builds. Put on one zero, their energies agreed within 0.13 meV per atom in nine of ten, but about one magnetic run in fifty ended in another state."}, "notes": ["The moments are spins alone, and a site's is that within a sphere whose radius is about 0.4 of its atom's shortest bond.", "A label such as Zr1 counts that element's sites, in the structure's order.", "The values with spin–orbit coupling rest on a further run, with no atom moved and the spins started along c. All the others leave it out.", "r²SCAN puts the magnetic metals Cr, Fe and Co too low in energy beside many of their compounds, so one that has been made can seem unstable, most of all where that element is among its competing phases.", "Plain r²SCAN's moments in the antiferromagnetic metals that we tested were about right where the measured ones are large, but 1 to 2 μB too high where those are about 2 μB or less. Plain r²SCAN also gives moments, small or large, to many metals that have no magnetic order."], "caution": "Some of these results are doubtful; see the notes after them.", "structure": {"cell": {"a": 11.192, "c": 5.59}, "sites": [["Zr", "4c", 0, 0.5, 0], ["Zr", "16k", 0.0775, 0.2173, 0.7586], ["Cr", "2a", 0, 0, 0], ["Sb", "2b", 0, 0, 0.5], ["Sb", "8j", 0.3373, 0.8373, 0.25]], "relaxed_in": "r²SCAN", "starting_structure": "a calculated one from the Materials Project"}, "values": {"magnetic_order": "antiferromagnetic", "kind_of_order_is_decided_in_this_method": true, "net_moment_μB_per_formula_unit": 0.0, "site_moments_μB": {"Zr1": [0.03, -0.03], "Zr2": [0.11, -0.11], "Cr": [3.09, -3.09]}, "with_spin_orbit": {"sizes_of_spin_moments_μB": {"Cr": 3.08}}, "without_it_on_the_same_k_points": {"sizes_of_spin_moments_μB": {"Cr": 3.09}}, "list_of_orders": [{"order": "the ground state's order (spins opposed in none of the Cr–Cr pairs at 5.58 Å and all at 8.40 Å)", "energy_meV_per_magnetic_atom": -67}, {"order": "spins opposed in all of the Cr–Cr pairs at 5.58 Å and half at 8.40 Å", "energy_meV_per_magnetic_atom": -18.7}, {"order": "spins opposed in none of the Cr–Cr pairs at 5.58 Å and half at 8.40 Å", "energy_meV_per_magnetic_atom": -9.3}, {"order": "parallel spins", "energy_meV_per_magnetic_atom": 0}]}, "ground_state": {"method": "r²SCAN", "program": "dft", "energy_above_hull_meV_per_atom": 17}, "notes_on_the_results": {"notes": ["By their coarse meshes of k-points, the list's energies can be several meV off.", "Spins are parallel out to 5.59 Å, and opposed in all of the Cr–Cr pairs at 8.39 Å and in none at 11.19 Å. The spins form alternating (100) layers, 5.6 Å apart.", "This is the lowest state found from four collinear starts. The list's distances and energies, per Cr, are from rougher runs with fewer k-points, on the structure relaxed from parallel spins. With the two compared states relaxed and with the full k-points, this state lies 67 meV per Cr below parallel spins."]}}